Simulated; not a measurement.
{"formula": "ZrTe2", "space_group": "P6_3mc", "property": "plasma frequency and Fermi velocity", "method": {"name": "r²SCAN+rVV10", "program": "The DFT code and BoltzTraP2 26.3.1", "known_error": "In our tests on 28 metals, its plasma frequencies missed the measured ones by 13% in the median and were mostly too high, most of all in the magnets Fe and FeSn, at 1.7 and 2.6 times the measured."}, "notes": ["BoltzTraP2 interpolated the bands from 489 irreducible k-points. The sums over the Fermi surface are at 300 K, without spin–orbit coupling. The plasma frequency is Drude's, unscreened. All electrons are taken to have one mean free path λ, which isn't calculated. Correlations that make electrons heavier are left out."], "caution": "Some of these results are doubtful; see the notes after them.", "structure": {"cell": {"a": 3.991, "c": 13.755}, "sites": [["Zr", "2b", "1/3", "2/3", 0], ["Te", "2a", 0, 0, 0.1291], ["Te", "2b", "1/3", "2/3", 0.3717]], "relaxed_in": "r²SCAN+rVV10", "starting_structure": "a calculated one from the Open Quantum Materials Database"}, "values": {"plasma_frequency_eV": 1.48, "rms_fermi_velocity_1e5_m_per_s": 3.3, "resistivity_times_mean_free_path_1e-16_ohm_m2": 87.5, "lowest_plasma_frequency_eV": 0.33, "highest_plasma_frequency_eV": 1.8, "resistivity_times_mean_free_path_along_best_axis_1e-16_ohm_m2": 59.6, "resistivity_times_mean_free_path_along_worst_axis_1e-16_ohm_m2": null}, "ground_state": {"method": "r²SCAN+rVV10", "program": "dft", "energy_above_hull_meV_per_atom": 9, "magnetic_order": "none"}, "notes_on_the_results": {"notes": ["The plasma frequency is 1.80 eV in the ab plane and 0.33 along c, with a root mean square of 1.48. On their own k-mesh, these sums have 0.24 states per eV and atom at the Fermi level.", "The resistivity times λ is 59.6 × 10⁻¹⁶ Ω m² in the ab plane and 1300 along c, with a harmonic mean of 87.5. A product of over 999 isn't given as a value, since it is only rough, and the k-mesh's noise can make it far too low.", "In this method it has few carriers, whose number rests on a slight overlap of the bands, so these figures are only rough.", "The remaining notes are on the crystal's structure and ground state.", "The crystal's relaxation began in space group Cmc2_1 with 6 atoms in the primitive cell, and ended within 0.03 Å of the higher symmetry of space group P6_3mc.", "The crystal lies 9 meV per atom above another structure of this formula, one from the Materials Project in space group P-3m1.", "Spin–orbit coupling takes the ground state's density of states at the Fermi level from 0.21 to 0.29 per eV per atom."]}, "run_times": {"this_property": ["r²SCAN+rVV10 single point with band energies, 5 runs (6 atoms, 300 k-points): from 12 s (bands at 86 k-points) to 22 s (bands at 489 k-points) on 16 vCPUs (AMD EPYC), summing to 83 s.", "BoltzTraP2, band interpolation and Boltzmann transport, 3 runs (6 atoms, 7 bands): from 3 s (86 irreducible k-points) to 5 s (243 irreducible k-points) on 4 vCPUs (Intel Xeon), summing to 11 s.", "Together these used 23 vCPU-minutes."]}}